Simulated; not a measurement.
{"formula": "NaLiCl2", "space_group": "P4/mmm", "property": "relaxed structure and formation energy", "method": {"name": "r²SCAN", "program": "dft", "known_error": "On oxides and halides in our tests, it missed measured formation enthalpies by 0.07 eV per atom and volumes by 1% on average. Its competing phases and elements may have used any of our builds. Put on one zero, their energies agreed within 0.13 meV per atom in nine of ten, but about one magnetic run in fifty ended in another state."}, "notes": ["A learned potential took the relaxation's first steps, and DFT finished it. No distortion of lower symmetry was looked for, except any that an order of spins or orbitals brings, so the crystal may be unstable against one.", "The hull is built from a list of measured and predicted phases of these elements, in the same method. Most of those were relaxed by a learned potential and then loosely by DFT, which in a few left the potential's cell as it was.", "A label such as Cl1 counts that element's sites, in the structure's order.", "The formation energy is relative to bcc Na, bcc Li and Cl₂ molecules.", "The gap of a halide in r²SCAN is typically 25 to 35% too narrow, by our tests."], "structure": {"cell": {"a": 3.82, "c": 5.399}, "sites": [["Na", "1a", 0, 0, 0], ["Li", "1d", 0.5, 0.5, 0.5], ["Cl", "1b", 0, 0, 0.5], ["Cl", "1c", 0.5, 0.5, 0]], "relaxed_in": "r²SCAN", "before_relaxation": {"source": "a calculated one from the Alexandria database", "space_group": "P4/mmm", "cell": {"a": 3.863, "c": 5.459}, "sites": [["Na", "1a", 0, 0, 0], ["Li", "1d", 0.5, 0.5, 0.5], ["Cl", "1b", 0, 0, 0.5], ["Cl", "1c", 0.5, 0.5, 0]]}}, "values": {"formation_energy_eV_per_atom": -2.051, "energy_above_hull_meV_per_atom": 34, "cohesive_energy_eV_per_atom": 3.36, "band_gap_eV": 6.4, "gap_is_direct": true, "least_direct_gap_eV": 6.4, "density_g_per_cm3": 2.13, "volume_Å3_per_atom": 19.69, "magnetic_order": "none", "dimensions_of_bonding": 3, "is_polar": false, "nearest_neighbours_Å": {"Li–Cl": 2.7, "Na–Cl": 2.7}, "neighbours": {"Na": "6 Cl at 2.70 Å [NaCl₆ octahedron]", "Li": "6 Cl at 2.70 Å [LiCl₆ octahedron]", "Cl1": "2 Na at 2.70 Å and 4 Li at 2.70 Å", "Cl2": "2 Li at 2.70 Å and 4 Na at 2.70 Å"}, "shortest_distances_of_other_pairs_Å": {"Na–Li": 3.82, "Na–Na": 3.82, "Li–Li": 3.82}, "lowest_mixture_of_other_formulas": [{"formula": "LiCl", "space_group": "Fm-3m", "share_of_atoms": 0.5, "formation_energy_eV_per_atom": -2.071, "structure_is_from": "the Materials Project"}, {"formula": "NaCl", "space_group": "Fm-3m", "share_of_atoms": 0.5, "formation_energy_eV_per_atom": -2.098, "structure_is_from": "the Materials Project"}], "energy_above_that_mixture_meV_per_atom": 34}, "notes_on_the_results": {"notes": ["Through its 6 Cl, Na shares edges with 4 Na and 8 Li, and corners with 6 Na (Na–Cl–Na 180°). Through its 6 Cl, Li shares edges with 8 Na and 4 Li, and corners with 6 Li (Li–Cl–Li 180°).", "Another structure of this formula, one built by analogy in space group Cmcm, lies 14 meV per atom above the crystal.", "No moments survive from a start with parallel spins.", "The band gap is direct, at Γ."]}, "run_times": {"relaxation_and_ground_state": ["The learned potential PET-MAD, first guess at the structure, which DFT may not use (4 atoms): 8 s on 4 vCPUs (Intel Xeon).", "r²SCAN single point, 2 runs (4 atoms): 6 s (108 k-points, spin-polarised) and 7 s (490 k-points) on 4 vCPUs (Intel Xeon).", "r²SCAN relaxation (4 atoms, 108 k-points, 4 steps): 7 s on 4 vCPUs (Intel Xeon).", "r²SCAN single point with band energies, 2 runs (4 atoms, 108 k-points): 5 s (bands at 3 k-points) and 6 s (bands at 88 k-points) on 4 vCPUs (Intel Xeon).", "Together these used 2.6 vCPU-minutes."]}}